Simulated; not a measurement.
{"formula": "C10H24Br3HgN", "space_group": "P-1", "property": "relaxed structure and formation energy", "method": {"name": "r²SCAN+rVV10", "program": "dft", "known_error": "On molecular and organic crystals with hydrogen in our tests, none with a Hubbard U, it put 14 formation energies 0.1 eV per atom below their measured enthalpies, and made volumes 5% too small, on average. Its competing phases and elements may have used any of our builds. Put on one zero, their energies agreed within 0.13 meV per atom in nine of ten, but about one magnetic run in fifty ended in another state."}, "notes": ["The values with spin–orbit coupling rest on a further run, with no atom moved. All the others leave it out.", "The hull is built from a list of measured and predicted phases of these elements, in the same method. Most of those were relaxed by a learned potential and then loosely by DFT, which in a few left the potential's cell as it was.", "The formation energy leaves out zero-point energy, which matters with so much hydrogen.", "The cohesive energy is relative to free atoms, and not to free molecules.", "An organic compound can lie far above the hull and still keep, since its bonds change only over high barriers.", "The groups are judged by their atoms' distances, and leave out bonds to metals.", "A label such as H1 counts that element's sites, in the structure's order.", "Our list of phases has no other structure of this formula, so none was compared.", "In a crystal of molecules, the gap in r²SCAN+rVV10 was typically 35 to 45% narrower than by G₀W₀ in our tests."], "values": {"formation_energy_eV_per_atom": -0.237, "energy_above_hull_meV_per_atom": 62, "cohesive_energy_eV_per_atom": 3.91, "band_gap_eV": 3.19, "gap_is_direct": true, "least_direct_gap_eV": 3.19, "density_g_per_cm3": 2.52, "volume_Å3_per_atom": 10.12, "magnetic_order": "none", "formation_energy_with_spin_orbit_eV_per_atom": -0.237, "band_gap_with_spin_orbit_eV": 3.12, "least_direct_gap_with_spin_orbit_eV": 3.12, "covalent_groups_of_non_metals_per_formula_unit": {"C10H24N": 1}, "dimensions_of_bonding": 0, "is_polar": false, "nearest_neighbours_Å": {"H–C": 1.09, "N–C": 1.51, "Hg–Br": 2.56}, "neighbours": {"N": "4 C (2 at 1.51 and 2 at 1.52 Å)", "H1, H2, H3, H4, H5, H6, H7, H8, H9, H10, H11, H12, H13, H14, H15, H16, H17, H18, H19, H20, H21, H22, H23 and H24": "1 C at 1.09 to 1.10 Å", "Hg": "4 Br (1 at 2.56, 1 at 2.57 and 2 at 2.74 Å) [HgBr₄ tetrahedron, angles 91 to 123°]", "C1 and C3": "2 H at 1.10 Å (107 to 108° apart) and 2 C at 1.52 to 1.53 Å (C–C–C 109 to 112°)", "C2, C4, C6 and C8": "2 H at 1.09 Å (107 to 108° apart), 1 N at 1.51 to 1.52 Å and 1 C at 1.51 to 1.52 Å (N–C–C 115 to 116°)", "C5, C7, C9 and C10": "3 H at 1.09 Å and 1 C at 1.51 to 1.52 Å", "Br1": "2 Hg at 2.74 Å (89° apart)", "Br2 and Br3": "1 Hg at 2.56 to 2.57 Å"}, "shortest_distances_of_other_pairs_Å": {"Hg–Hg": 3.83}, "lowest_mixture_of_other_formulas": [{"formula": "CH4", "space_group": "I-43m", "share_of_atoms": 0.641, "formation_energy_eV_per_atom": -0.258, "structure_is_from": "the Materials Project"}, {"formula": "NH4Br", "space_group": "P-43m", "share_of_atoms": 0.154, "formation_energy_eV_per_atom": -0.6, "structure_is_from": "the Materials Project"}, {"formula": "C", "share_of_atoms": 0.128}, {"formula": "HgBr2", "space_group": "Cmc2_1", "share_of_atoms": 0.077, "formation_energy_eV_per_atom": -0.542, "structure_is_from": "the Materials Project"}], "energy_above_that_mixture_meV_per_atom": 62}, "structure": {"cell": {"a": 7.531, "b": 10.253, "c": 11.19, "alpha": 75.94, "beta": 70.35, "gamma": 84.98}, "sites": [["N", "2i", 0.07, 0.1849, 0.1988], ["H", "2i", -0.0017, 0.7905, 0.2589], ["H", "2i", -0.0012, 0.3399, 0.2996], ["H", "2i", 0.054, 0.3933, 0.8387], ["H", "2i", 0.0452, 0.9742, 0.6428], ["H", "2i", 0.0907, 0.6549, 0.8692], ["H", "2i", 0.0838, 0.1533, 0.9491], ["H", "2i", 0.0321, 0.1482, 0.4722], ["H", "2i", 0.1172, 0.9666, 0.7777], ["H", "2i", 0.1386, 0.6479, 0.2899], ["H", "2i", 0.1562, 0.8449, 0.9531], ["H", "2i", 0.148, 0.3441, 0.0335], ["H", "2i", 0.1868, 0.6088, 0.0693], ["H", "2i", 0.2054, 0.2688, 0.4369], ["H", "2i", 0.1877, 0.0377, 0.0936], ["H", "2i", 0.2424, 0.7898, 0.168], ["H", "2i", 0.2572, 0.7757, 0.5899], ["H", "2i", 0.2385, 0.3323, 0.2081], ["H", "2i", 0.2466, 0.0207, 0.2355], ["H", "2i", 0.3313, 0.7699, 0.7252], ["H", "2i", 0.2701, 0.1203, 0.3793], ["H", "2i", 0.3782, 0.9124, 0.5944], ["H", "2i", 0.4137, 0.2332, 0.9815], ["H", "2i", 0.4708, 0.2149, 0.126], ["H", "2i", 0.4784, 0.9158, 0.9572], ["Hg", "2i", 0.4609, 0.3887, 0.6708], ["C", "2i", 0.0302, 0.7826, 0.0052], ["C", "2i", 0.0238, 0.281, 0.0867], ["C", "2i", 0.0697, 0.672, 0.1128], ["C", "2i", 0.0948, 0.9061, 0.7164], ["C", "2i", 0.115, 0.7286, 0.2128], ["C", "2i", 0.1182, 0.2718, 0.2755], ["C", "2i", 0.1586, 0.1957, 0.3974], ["C", "2i", 0.2333, 0.0931, 0.1498], ["C", "2i", 0.2739, 0.8351, 0.654], ["C", "2i", 0.4188, 0.1625, 0.0704], ["Br", "2i", 0.2267, 0.508, 0.5338], ["Br", "2i", 0.4441, 0.5127, 0.8479], ["Br", "2i", 0.4385, 0.1323, 0.7145]], "relaxed_in": "r²SCAN+rVV10", "before_relaxation": {"source": "a measured one from the Crystallography Open Database", "space_group": "P-1", "cell": {"a": 7.637, "b": 10.318, "c": 11.185, "alpha": 76.7, "beta": 72.22, "gamma": 85.57}, "sites": [["N", "2i", 0.0814, 0.1872, 0.2024], ["H", "2i", 0.013, 0.7842, 0.2413], ["H", "2i", 0.0227, 0.3295, 0.3124], ["H", "2i", 0.0364, 0.3911, 0.8512], ["H", "2i", 0.0419, 0.9677, 0.6526], ["H", "2i", 0.0722, 0.6631, 0.8718], ["H", "2i", 0.0852, 0.1705, 0.9573], ["H", "2i", 0.094, 0.1253, 0.4458], ["H", "2i", 0.1085, 0.9529, 0.7741], ["H", "2i", 0.1167, 0.6515, 0.2796], ["H", "2i", 0.1218, 0.8355, 0.9591], ["H", "2i", 0.134, 0.3421, 0.0455], ["H", "2i", 0.1715, 0.6196, 0.0682], ["H", "2i", 0.1817, 0.2534, 0.4558], ["H", "2i", 0.2068, 0.0495, 0.0978], ["H", "2i", 0.2239, 0.7698, 0.1739], ["H", "2i", 0.2266, 0.7957, 0.5938], ["H", "2i", 0.2291, 0.3319, 0.2292], ["H", "2i", 0.2652, 0.0351, 0.2228], ["H", "2i", 0.2884, 0.7736, 0.7184], ["H", "2i", 0.3017, 0.157, 0.3726], ["H", "2i", 0.3435, 0.9042, 0.6118], ["H", "2i", 0.3979, 0.2321, 0.9985], ["H", "2i", 0.4543, 0.2206, 0.1241], ["H", "2i", 0.4882, 0.8915, 0.9545], ["Hg", "2i", 0.4644, 0.3917, 0.6655], ["C", "2i", 0.018, 0.7767, 0.0034], ["C", "2i", 0.0311, 0.2828, 0.0918], ["C", "2i", 0.066, 0.6699, 0.1081], ["C", "2i", 0.08, 0.9036, 0.7183], ["C", "2i", 0.109, 0.7237, 0.2099], ["C", "2i", 0.128, 0.2737, 0.2835], ["C", "2i", 0.181, 0.1951, 0.4002], ["C", "2i", 0.2418, 0.099, 0.1507], ["C", "2i", 0.249, 0.8387, 0.6551], ["C", "2i", 0.417, 0.1716, 0.0727], ["Br", "2i", 0.2377, 0.5125, 0.5277], ["Br", "2i", 0.4361, 0.5113, 0.8409], ["Br", "2i", 0.437, 0.1438, 0.7069]]}}, "measured": ["Measured at an unlisted temperature: a = 7.637 Å, b = 10.318 Å, c = 11.185 Å, α = 76.70°, β = 72.22° and γ = 85.57° (Jin, Acta Crystallographica E, 2012; COD 2234633). The relaxed volume is 3.4% smaller. In the measured cell, the relaxed fractional coordinates put every atom but H within 0.19 Å of its measured place, and every H within 0.55 Å. A measured place of H is often rough, above all where it was found with X-rays, which hardly see H and put it too near the atom that it is bonded to. One Hg atom's 4 nearest Br in the measured crystal lie at a mean of 2.60 Å, and in the relaxed one the same atoms lie at a mean of 2.65 Å. Either the calculation or the measurement may be at fault, since published coordinates are often much less sure than the cell."], "notes_on_the_results": {"notes": ["DFT reaches this structure both by itself and after a learned potential has taken the relaxation's first steps. No distortion of lower symmetry was looked for, except any that an order of spins or orbitals brings, so the crystal may be unstable against one.", "Through its 4 Br, Hg shares an edge with 1 Hg. That count leaves out N and C.", "The strongest bonds, judged by their lengths, form separate C₁₀H₂₄N and Hg₂Br₆ groups, and the shortest contact between those is H–H at 2.26 Å. That joins two of one kind of part, and not parts of different kinds. Between atoms other than H it is C–Br at 3.61 Å.", "The formation energy is relative to N₂ molecules, H₂ molecules, solid Hg, graphite and solid Br₂.", "No moments survive from a start with parallel spins.", "The band gap is direct, at Γ."]}, "run_times": {"relaxation_and_ground_state": ["The learned potential PET-MAD, first guess at the structure, which DFT may not use (78 atoms): 64 s on 4 vCPUs (AMD EPYC).", "r²SCAN+rVV10 single point, 3 runs (78 atoms, 12 k-points): from 14 s to 40 s (spin-polarised) on 16 vCPUs (Intel Xeon), summing to 82 s.", "r²SCAN+rVV10 relaxation, 4 runs (78 atoms): from 43 s (12 k-points, 10 steps) to 68 s (60 k-points, 2 steps) on 16 vCPUs (Intel Xeon), summing to 3.8 min.", "r²SCAN+rVV10 single point with band energies, 2 runs (78 atoms, 12 k-points): 31 s (bands at 7 k-points) and 37 s (bands at 82 k-points) on 16 vCPUs (Intel Xeon).", "r²SCAN+rVV10+SOC single point with band energies (78 atoms, 12 k-points, bands at 13 k-points): 22 s on 16 vCPUs (AMD EPYC).", "Together these used 1.8 vCPU-hours."]}}